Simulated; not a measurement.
{"formula": "C6H4N2O5", "space_group": "P2_12_12_1", "property": "Bader charges", "method": {"name": "r²SCAN+rVV10, with Bader's analysis of the density", "program": "our DFT code", "known_error": "In our tests on over 100 crystals, our DFT code's and VASP's mean charges of an element differed by 0.01 e in the median, and by about 0.3 e at most, in perchlorates, where our DFT code's match a calculation with all the electrons."}, "notes": ["Sites are numbered by element in the order of the structure's list, and are given only where an element's atoms differ by 0.05 e or more.", "A Bader charge is not an oxidation state: in a salt it's usually smaller, and in an alloy it also counts how the atoms share the space.", "Our own script averages the atoms' charges, and gives any maximum of the density on a bond between two like atoms of a non-metal or metalloid to those atoms.", "The remaining notes are on the crystal's structure and ground state.", "In a crystal of molecules, the gap in r²SCAN+rVV10 was typically 35 to 45% narrower than by G₀W₀ in our tests."], "values": {"mean_charges_e": {"C": 0.52, "H": 0.29, "O": -0.8, "N": -0.15}, "charges_of_unlike_sites_e": {"C1": 0.47, "C2": 0.43, "C3": 0.09, "C4": 0.09, "C5": 1.77, "C6": 0.28, "H1": 0.65, "H2": 0.19, "H3": 0.17, "H4": 0.17, "O1": -0.48, "O2": -0.48, "O3": -1.2, "O4": -1.23, "O5": -0.6, "N1": 0.37, "N2": -0.67}, "mean_basin_volumes_Å3": {"C": 8.6, "H": 4.4, "O": 16.0, "N": 7.6}}, "structure": {"cell": {"a": 5.878, "b": 8.685, "c": 13.116}, "sites": [["C", "4a", 0.0596, 0.1015, 0.0199], ["C", "4a", 0.0681, 0.9677, 0.178], ["C", "4a", 0.1396, 0.4019, 0.3438], ["C", "4a", 0.1458, 0.5362, 0.5044], ["C", "4a", 0.1954, 0.919, 0.2716], ["C", "4a", 0.2456, 0.4375, 0.4347], ["H", "4a", 0.0884, 0.9332, 0.7326], ["H", "4a", 0.1525, 0.1779, 0.97], ["H", "4a", 0.2124, 0.3216, 0.2898], ["H", "4a", 0.2246, 0.5624, 0.5768], ["O", "4a", 0.0459, 0.1076, 0.4569], ["O", "4a", 0.0502, 0.2178, 0.6051], ["O", "4a", 0.1124, 0.0092, 0.7908], ["O", "4a", 0.1211, 0.8162, 0.3247], ["O", "4a", 0.1451, 0.8627, 0.6297], ["N", "4a", 0.0381, 0.6344, 0.9594], ["N", "4a", 0.1624, 0.0699, 0.11]], "relaxed_in": "r²SCAN+rVV10", "starting_structure": "a measured one from the Crystallography Open Database"}, "ground_state": {"method": "r²SCAN+rVV10", "program": "our DFT code", "energy_above_hull_meV_per_atom": 480, "magnetic_order": "none"}, "notes_on_the_results": {"notes": ["The remaining notes are on the crystal's structure and ground state.", "Its volume ends 7% smaller than in the measured structure from which it began. The calculation leaves out thermal and zero-point expansion."]}, "run_times": {"this_property": ["Our DFT code, r²SCAN+rVV10 single point with Bader charges (68 atoms, 60 k-points): 23 s on 16 vCPUs (AMD EPYC)."]}}